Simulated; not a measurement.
{"formula": "CrPt9In2", "space_group": "P4/mmm", "property": "orbital make-up of the electronic states", "method": {"name": "r²SCAN, with Löwdin's projections of the states", "program": "our DFT code", "known_error": "In our tests on 61 crystals, our DFT code and VASP agreed within 0.05 eV on a centre and 1 point on a share nine times in ten, but another choice of orbitals often changes a share by 10 to 60% of itself, and typically moves a centre by 0.1 eV, or by 0.3 for an early metal's d and 0.7 for a metal's p."}, "notes": ["Our DFT code projects the states on free atoms' orbitals, made orthogonal by Löwdin's method, and our own script averages over energy, so counts and shares are approximate.", "A shell's centre is the mean energy of the middle 80% of its filled states, over all its element's atoms, and its marks are the means around their 10% and 90% points. Its count includes its share of the bonds, so a formally empty shell has one too.", "Energies are from the Fermi level, and states are counted down to −12 eV, or −17 for Cr 3d, In 5s and In 5p. A shell may have gaps between its marks, so its centre is a mean and needn't be a level. Weight in a distant band can pull a mark far out, and the centre too.", "Densities of states are of both spins, and are converged to about 5%, except beside narrow peaks and in dips. Those at the Fermi level are averaged over about 0.1 eV, so beside a steep edge they take in its tail.", "The rest of the states lies in shells that aren't named, such as most elements' outer s, or in no orbital, as between the atoms. Most metals' empty p shells aren't projected on, so their neighbours' counts and shares take in part of that weight.", "These states are calculated without spin–orbit coupling, which would split In 5p and Pt 5d.", "The remaining notes are on the crystal's structure and ground state.", "r²SCAN puts the magnetic metals Cr, Fe and Co too low in energy beside many of their compounds, so one that has been made can seem unstable, most of all where that element is among its competing phases.", "r²SCAN can give a metal moments that are too large, or that the real one lacks, and can choose the wrong order."], "caution": "The crystal's structure or ground state is in some doubt; see the notes after the results.", "structure": {"cell": {"a": 3.978, "c": 11.916}, "sites": [["Cr", "1a", 0, 0, 0], ["Pt", "1c", 0.5, 0.5, 0], ["Pt", "2e", 0, 0.5, 0.5], ["Pt", "2h", 0.5, 0.5, 0.3291], ["Pt", "4i", 0, 0.5, 0.1578], ["In", "2g", 0, 0, 0.3309]], "relaxed_in": "r²SCAN", "starting_structure": "a calculated one from the Alexandria database"}, "values": {"filled_shells": {"Cr 3d": {"electrons_per_atom": 4.8, "centre_eV": -2.21, "lower_mark_eV": -5.3, "upper_mark_eV": -0.4}, "Pt 5d": {"electrons_per_atom": 9.0, "centre_eV": -3.35, "lower_mark_eV": -5.7, "upper_mark_eV": -1.0}, "In 5s": {"electrons_per_atom": 1.2, "centre_eV": -6.53, "lower_mark_eV": -9.3, "upper_mark_eV": -0.8}, "In 5p": {"electrons_per_atom": 2.1, "centre_eV": -4.81, "lower_mark_eV": -7.8, "upper_mark_eV": -1.6}}, "states_at_the_fermi_level_per_eV_per_atom": 1.0, "mean_states_per_eV_per_atom_in_ranges_from_the_fermi_level": {"−1.5 to 0 eV": 0.93, "−0.3 to 0 eV": 0.88, "0 to 0.3 eV": 0.8, "0 to 1.5 eV": 0.35}, "shares_at_the_fermi_level_percent": {"Pt 5d": 71, "Cr 3d": 22, "In 5p": 2, "In 5s": 1, "the rest": 4}, "states_at_the_fermi_level_per_eV_per_atom_of_its_element": {"Cr 3d": 2.6, "Pt 5d": 0.95, "In 5s": 0.088, "In 5p": 0.095}}, "ground_state": {"method": "r²SCAN", "program": "our DFT code", "energy_above_hull_meV_per_atom": 3, "magnetic_order": "antiferromagnetic", "kind_of_order_is_decided_in_this_method": false}, "notes_on_the_results": {"notes": ["Within 1.5 eV of the Fermi level the density of states, per eV and atom and averaged over about 0.1 eV, is highest (1.39) at the lower end of that range. Within 1.5 eV of the Fermi level it is lowest (0.11) at +1.10 eV.", "The remaining notes are on the crystal's structure and ground state.", "The magnetic order is undecided, since the lowest states are too close to rank with confidence."]}, "run_times": {"this_property": ["Our DFT code, r²SCAN single point with density of states (24 atoms, 243 k-points, 867-point k-mesh for the density of states, spin-polarised): 86 s on 16 vCPUs (AMD EPYC)."]}}